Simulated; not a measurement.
{"formula": "Ba2PbB2S6", "space_group": "C2/m", "property": "relaxed structure and formation energy", "method": {"name": "r²SCAN+rVV10", "program": "dft"}, "notes": ["A learned potential took the relaxation's first steps, and DFT finished it. No distortion of lower symmetry was looked for, except any that an order of spins or orbitals brings, so the crystal may be unstable against one.", "The values with spin–orbit coupling rest on a further run, with no atom moved. All the others leave it out. In our tests on four compounds of Pb, formation energies lay 0.12 eV per atom below measured enthalpies on average without the coupling, and 0.03 below with it.", "The hull is built from a list of measured and predicted phases of these elements, in the same method. Most of those were relaxed by a learned potential and then loosely by DFT, which in a few left the potential's cell as it was.", "Without spin–orbit coupling, which lowers free atoms of Tl, Pb, Bi and Po, the cohesive energy is too high.", "A label such as S1 counts that element's sites, in the structure's order.", "Our list of phases has no other structure of this formula, so none was compared.", "With spin–orbit coupling a gap in r²SCAN+rVV10 is usually too narrow, so it needn't be nearer the real one than the gap without."], "caution": "Some of these results are doubtful; see the notes after them.", "values": {"formation_energy_eV_per_atom": -1.285, "energy_above_hull_meV_per_atom": 50, "cohesive_energy_eV_per_atom": 4.8, "band_gap_eV": 1.54, "gap_is_direct": false, "least_direct_gap_eV": 2.24, "density_g_per_cm3": 4.27, "volume_Å3_per_atom": 24.58, "magnetic_order": "none", "formation_energy_with_spin_orbit_eV_per_atom": -1.262, "band_gap_with_spin_orbit_eV": 1.41, "least_direct_gap_with_spin_orbit_eV": 2.14, "dimensions_of_bonding": 3, "is_polar": false, "nearest_neighbours_Å": {"B–S": 1.82, "Pb–S": 2.9, "Ba–S": 3.26}, "neighbours": {"Ba": "9 S at 3.26 to 3.45 Å", "Pb": "6 S at 2.90 Å [PbS₆ octahedron, angles 73 to 107°]", "B": "3 S at 1.82 Å", "S1": "1 B at 1.82 Å, 1 Pb at 2.90 Å (B–S–Pb 177°) and 3 Ba (1 at 3.27 and 2 at 3.45 Å)", "S2": "1 B at 1.82 Å, 1 Pb at 2.90 Å (B–S–Pb 116°) and 3 Ba (1 at 3.26, 1 at 3.31 and 1 at 3.38 Å)"}, "shortest_distances_of_other_pairs_Å": {"Ba–B": 3.71}, "lowest_mixture_of_other_formulas": [{"formula": "Ba7B4S13", "space_group": "C2/c", "share_of_atoms": 0.436, "formation_energy_eV_per_atom": -1.761, "structure_is_from": "the Materials Project"}, {"formula": "BaB2S4", "space_group": "Cc", "share_of_atoms": 0.382, "formation_energy_eV_per_atom": -1.165, "structure_is_from": "the Materials Project"}, {"formula": "PbS", "space_group": "Fm-3m", "share_of_atoms": 0.182, "formation_energy_eV_per_atom": -0.671, "structure_is_from": "the Materials Project"}], "energy_above_that_mixture_meV_per_atom": 50}, "structure": {"cell": {"a": 11.527, "b": 6.554, "c": 8.111, "beta": 118.07}, "sites": [["Ba", "4i", 0.206, 0, 0.7089], ["Pb", "2a", 0, 0, 0], ["B", "4i", 0.4621, 0, 0.2601], ["S", "4i", 0.2836, 0, 0.1525], ["S", "8j", 0.0537, 0.2621, 0.3156]], "relaxed_in": "r²SCAN+rVV10", "before_relaxation": {"source": "a calculated one from the Alexandria database", "space_group": "C2/m", "cell": {"a": 11.644, "b": 6.599, "c": 8.308, "beta": 117.86}, "sites": [["Ba", "4i", 0.2055, 0, 0.7091], ["Pb", "2a", 0, 0, 0], ["B", "4i", 0.461, 0, 0.2561], ["S", "4i", 0.284, 0, 0.1474], ["S", "8j", 0.0519, 0.2627, 0.3118]]}}, "notes_on_the_results": {"notes": ["Through its 9 S, Ba shares faces with 1 Ba and 1 Pb, edges with 4 Ba, 3 Pb and 3 B, and corners with 6 Ba and 3 B. Through its 6 S, Pb shares faces with 2 Ba, edges with 6 Ba, and corners with 6 B. Through its 3 S, B shares edges with 3 Ba, and corners with 3 Ba and 3 Pb.", "The formation energy is relative to bcc Ba, fcc Pb, α-rhombohedral B and orthorhombic S₈.", "No moments survive from a start with parallel spins.", "The band gap is indirect, from a point near k = (0.05, 0.51, 0.48) to the zone-boundary point k = (1, 0, −0.5). The least direct gap lies at the zone-boundary point k = (1, 0, −0.5). Here k is in the reciprocal axes of the conventional cell.", "Spin–orbit coupling narrows the gap in r²SCAN+rVV10 little, if at all. In our tests on such compounds of Pb, Bi or Po, that gap was typically 20 to 30% narrower than HSE06's, which may itself be too wide."], "on_the_method": {"known_error": "On compounds with a large volume per atom in our tests, it missed measured formation enthalpies by 0.06 eV per atom and volumes by 1.7% on average. Its competing phases and elements may have used any of our builds. Put on one zero, their energies agreed within 0.13 meV per atom in nine of ten, but about one magnetic run in fifty ended in another state."}}, "run_times": {"relaxation_and_ground_state": ["The learned potential PET-MAD, first guess at the structure, which DFT may not use (11 atoms): 10 s on 4 vCPUs (Intel Xeon).", "r²SCAN+rVV10 single point, 2 runs (11 atoms): 7 s (3×3×3 k-mesh) and 17 s (36 k-points, spin-polarised) on 4 vCPUs (Intel Xeon).", "r²SCAN+rVV10 single point (11 atoms, 144 k-points): 9 s on 16 vCPUs (Intel Xeon).", "r²SCAN+rVV10 relaxation (11 atoms, 36 k-points, 7 steps): 9 s on 16 vCPUs (Intel Xeon).", "r²SCAN+rVV10 single point with band energies, 2 runs (11 atoms, 36 k-points): 8 s (bands at 39 k-points) and 13 s (bands at 81 k-points) on 16 vCPUs (Intel Xeon).", "r²SCAN+rVV10 single point with band energies (11 atoms, 36 k-points, bands at 15 k-points): 11 s on 4 vCPUs (Intel Xeon).", "r²SCAN+rVV10+SOC single point with band energies, 2 runs (11 atoms, 3×3×3 k-mesh): 11 s (bands at 12 k-points) and 13 s (with a search for the band edges over many further k-points) on 16 vCPUs (Intel Xeon).", "Together these used 20 vCPU-minutes."]}}